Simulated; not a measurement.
{"reaction": "GaEt → Ga + Et", "what": "Loss of Et from ethylgallium as a radical, in the gas", "ligands": {"Et": "ethyl"}, "about": "Each species is calculated as one uncharged molecule in vacuum, in its lowest form found, whatever its form in a real solid, liquid or vapour. Molecules are chosen to fill series, and some have never been made.", "series": ["Loss of Et from MEt as a radical, in the gas", "Loss of X from GaX as a radical, in the gas", "Loss of Et from GaEtₙ as a radical, in the gas"], "method": {"program": "The DFT code, in Gaussian basis sets, with all electrons and scalar relativity (X2C).", "structures": "Shapes, conformers and spins were searched with the learned potential OrbMol-v2. The lowest few of each spin were then relaxed in PBE0-D3(BJ), which also gave the harmonic vibrations. That used x2c-TZVPPall on C and H, and the energies' basis on other atoms.", "energies": "Single points on those structures, each with a search for lower electronic states, in x2c-TZVPPall (quadruple zeta from K on) with added diffuse functions, and with no counterpoise correction. Open shells are unrestricted, and so is a singlet where that lowers it. Each species has the spin that is lowest in ωB97M-V, which is the main method. ωB97M(2) is a double hybrid.", "CCSD(T)": "On restricted Hartree–Fock orbitals, in x2c-TZVPPall, plus MP2's change on going to x2c-QZVPPall with added diffuse functions. Hf to Hg instead have cc-pwCVTZ-PP and cc-pwCVQZ-PP, with core potentials. The valence is correlated, with any shells just under it, and the rest is frozen. It isn't extrapolated to a complete basis.", "thermal_terms": "An ideal gas at 1 bar, of rigid rotors with PBE0-D3(BJ)'s unscaled harmonic vibrations. The entropy of modes under about 100 cm⁻¹ is damped by Grimme's formula. Only one conformer counts, so entropies and free energies of floppy molecules are rough. All the methods share these terms, and the spin–orbit shift.", "charges_and_bond_orders": "Intrinsic charges and spin populations come from the DFT code's own form of intrinsic atomic orbitals, and bond orders are Wiberg–Mayer indices in similar orbitals.", "spin_orbit_coupling": "Only degenerate radicals' first-order lowering is counted, from their PBE0 orbitals, or for a free atom from the DFT code's built-in PBE atom."}, "check_against_measurements": "This reaction counts as unchecked, as the check had too few cases like it. On 36 measured main-group bond enthalpies (nearly all to H, halogens or alkyls, and none of them to Ga or In), ωB97M-V is off by a mean of 10 kJ/mol (3.1%), and passes the marks that were set beforehand.", "check_of_the_search": "Of 139 random reactions that were searched again, with 2.5 times the effort and other random starts, 0 of 263 species and 2 of 32 saddles came out over 4 kJ/mol lower. The largest fall in a barrier was 41 kJ/mol (13%). The reaction enthalpies moved by a mean of 0.1 kJ/mol (0.04%). That leaves out 1 whose repeat hadn't ended.", "products_less_reactants": {"enthalpy_at_298_K_kJ_per_mol": {"ωB97M-V": 234.1, "PBE0-D3(BJ)": 227.3, "r²SCAN-D4": 215.8, "ωB97M(2)": 239.2, "CCSD(T)": 236.8}, "agreement": "The 5 values agree on its sign. They span 23 kJ/mol, or 10% of ωB97M-V's.", "its_parts_kJ_per_mol": {"ωB97M-V electronic energy": 245.9, "spin–orbit shift": -7.1, "PBE0-D3(BJ) zero-point energy": -8.9, "heating to 298 K": 4.2}, "PBE0-D3(BJ)_entropy_at_298_K_J_per_mol_K": 125, "ωB97M-V_Gibbs_energy_at_1_bar_kJ_per_mol": {"298 K": 197, "500 K": 171, "700 K": 145}, "D3(BJ)_dispersion's_part_of_PBE0's_value_kJ_per_mol": 6.7}, "the_broken_bond_in_PBE0-D3(BJ)": {"ligand": "Et", "distances_Å": {"Ga–C": 2.038}, "bond_order": 0.89, "relaxed_force_constant_N_per_m": 165, "ligand's_intrinsic_charge_e": -0.36, "ligand's_Bader_charge_e": -0.5, "electronic_energy_to_part_the_unrelaxed_fragments_kJ_per_mol": 274, "their_relaxation_afterwards_kJ_per_mol": {"the rest": 0, "the ligand": -36}}, "ceilings_on_the_rate": {"method": "A rough ceiling, as no path was searched: the equilibrium constant, times the rate at which the two products would rejoin if every collision of hard spheres 5 Å across did so, and at most kT/h. A barrier to rejoining, a change of spin or the need to line up makes the real rate lower, perhaps by powers of ten. It's the forward rate alone, in the high-pressure limit, so a small molecule at a reactor's pressure can be far slower, and a surface far faster. The rates aren't checked against measurements, and an error of 10 kJ/mol changes one 8-fold at 300 °C. The methods share their entropies, whose error can be tenfold too, and isn't in the spread.", "200 °C": {"log10_of_the_rate_per_s": {"ωB97M-V": -9.3, "PBE0-D3(BJ)": -8.6, "r²SCAN-D4": -7.3, "ωB97M(2)": -9.9, "CCSD(T)": -9.6}, "spread_across_methods_in_powers_of_ten": 2.6, "in_ωB97M-V": {"set_by": "the products' parting", "ΔH_kJ_per_mol": 236, "log10_of_the_prefactor_of_exp(−ΔH/RT)_per_s": 16.7}}, "300 °C": {"log10_of_the_rate_per_s": {"ωB97M-V": -4.8, "PBE0-D3(BJ)": -4.2, "r²SCAN-D4": -3.1, "ωB97M(2)": -5.3, "CCSD(T)": -5.1}, "spread_across_methods_in_powers_of_ten": 2.1, "in_ωB97M-V": {"set_by": "the products' parting", "ΔH_kJ_per_mol": 237, "log10_of_the_prefactor_of_exp(−ΔH/RT)_per_s": 16.7}}, "400 °C": {"log10_of_the_rate_per_s": {"ωB97M-V": -1.6, "PBE0-D3(BJ)": -1.1, "r²SCAN-D4": -0.2, "ωB97M(2)": -2.0, "CCSD(T)": -1.9}, "spread_across_methods_in_powers_of_ten": 1.8, "in_ωB97M-V": {"set_by": "the products' parting", "ΔH_kJ_per_mol": 237, "log10_of_the_prefactor_of_exp(−ΔH/RT)_per_s": 16.8}}}, "species": [{"species": "GaEt", "name": "ethylgallium", "formula": "C2H5Ga", "spin": "singlet", "spins_tried": ["singlet", "triplet"], "starts_relaxed": {"by the learned potential": 22, "by DFT, until clearly higher": 6}, "in_PBE0-D3(BJ)": {"bonds_to_the_centre": [{"ligand": "Et", "count": 1, "distances_Å": {"Ga–C": 2.038}, "bond_order": 0.89, "relaxed_force_constant_N_per_m": 165, "ligand's_intrinsic_charge_e": -0.36}], "centre's_charge_e": {"intrinsic": 0.36, "Bader": 0.51}, "dipole_moment_D": 0.55, "highest_filled_level_eV": -5.45, "orbital_gap_eV": 4.08, "zero_point_energy_kJ_per_mol": 164.7, "entropy_at_298_K_J_per_mol_K": 299, "strongest_harmonic_infrared_bands_[cm⁻¹,km/mol]": [[457, 68], [3005, 43], [3020, 49], [3078, 30], [3086, 53]], "atoms_Å": "Ga 0.000 0.000 0.000; C -0.990 1.605 -2.299; C 0.263 0.869 -1.824; H -1.848 0.932 -2.386; H -1.282 2.399 -1.605; H -0.861 2.076 -3.277; H 1.116 1.557 -1.765; H 0.551 0.092 -2.545"}}, {"species": "Ga", "name": "gallium atom", "formula": "Ga", "spin": "doublet", "⟨S²⟩_in_ωB97M-V": 0.753, "spins_tried": ["doublet", "quartet"], "in_PBE0-D3(BJ)": {"centre's_intrinsic_spin_population": 1.0, "dipole_moment_D": 0.0, "highest_filled_level_eV": -3.76, "orbital_gap_eV": 1.87, "zero_point_energy_kJ_per_mol": 0.0, "entropy_at_298_K_J_per_mol_K": 169, "atoms_Å": "Ga 0.000 0.000 0.000"}}, {"species": "Et", "name": "ethyl radical", "formula": "C2H5", "smiles": "[CH2]C", "spin": "doublet", "⟨S²⟩_in_ωB97M-V": 0.753}], "run_times": ["search over shapes, conformers and spins, with the learned potential OrbMol-v2, 2 runs (7 to 8 atoms): 13 to 14 s each on 4 vCPUs (AMD EPYC, Intel Xeon).", "PBE0-D3(BJ) relaxations and vibrations, in the DFT code, 3 runs (1 to 8 atoms): 8 to 236 s each on 4 vCPUs (AMD EPYC).", "single points in four functionals, with PBE0's charges and bond orders, in the DFT code, 3 runs (1 to 8 atoms): 12 to 84 s each on 4 vCPUs (AMD EPYC).", "CCSD(T) in a triple-zeta basis, and MP2 in a quadruple-zeta one, in the DFT code (8 atoms): 18 s on 8 vCPUs (AMD EPYC).", "CCSD(T) in a triple-zeta basis, and MP2 in a quadruple-zeta one, in the DFT code, 2 runs (1 to 7 atoms): 7 to 9 s each on 4 vCPUs (AMD EPYC).", "PBE0-D3(BJ) single points of the two unrelaxed fragments, in the DFT code (1 atoms): 8 s on 4 vCPUs (AMD EPYC)."]}